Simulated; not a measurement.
{"formula": "YTiSi", "space_group": "P4/nmm", "property": "surface energy and work function", "of": {"face": "(1 0 0)", "termination": "YTiSi, with YTiSi at 2.01 Å beneath it as cut"}, "method": {"name": "r²SCAN on a slab", "program": "dft", "known_error": "In our r²SCAN tests on four faces of Fe and Ni, work functions were 0.25 to 1.0 eV too low, and Fe's mean surface energy matched measurement; other magnets' are untested."}, "notes": ["The slab was started in the crystal's magnetic order, and no other was tried at the face.", "The surface stress is rough: in our test on one face of a metal, it went from 0.8 to 1.9 N/m with the mesh and the thickness.", "The moments are sizes, for each element's outermost atoms, however deep those lie. Each is within a sphere whose radius is about 0.4 of its atom's shortest bond, so a change in that bond at the face changes the value by that alone.", "The slab is bare and stoichiometric. A learned potential (PET-OMat) chose its cut and starting positions, from which r²SCAN relaxed it. A reconstruction may have been missed, and no other thickness was tried.", "The remaining notes are on the crystal's structure and ground state.", "r²SCAN can give a metal moments that are too large, or that the real one lacks, and can choose the wrong order."], "values": {"surface_energy_J_per_m2": 1.67, "work_function_eV": 3.51, "tensile_surface_stress_averaged_over_directions_N_per_m": 1.4, "outer_atoms_move_out_from_slab_middle_A": {"Y": -0.03, "Ti": -0.1, "Si": -0.17}, "moment_within_spheres_of_topmost_atoms_μB": {"Ti": 0.88}, "their_moment_within_spheres_in_the_crystal_μB": {"Ti": 0.7}}, "structure": {"origin_choice": 2, "cell": {"a": 4.021, "c": 7.678}, "sites": [["Y", "2c", 0.25, 0.25, 0.3485], ["Ti", "2a", 0.75, 0.25, 0], ["Si", "2c", 0.25, 0.25, 0.7644]], "relaxed_in": "r²SCAN", "starting_structure": "a calculated one from the Materials Project", "slab": {"atoms": 18, "thickness_A": 12.1, "surface_cell": {"a": 4.02, "b": 7.68, "gamma": 90.0}}}, "ground_state": {"method": "r²SCAN", "program": "dft", "energy_above_hull_meV_per_atom": 0, "magnetic_order": "ferromagnetic"}, "notes_on_the_results": {"notes": ["The cut breaks 13.0 Y–Si (2.97 Å), 6.5 Ti–Si (2.70 Å), 6.5 Ti–Ti (2.84 Å), 6.5 Y–Ti (3.35 Å) and 6.5 Y–Y (3.67 Å) bonds per nm², for the two new faces together."]}, "run_times": {"this_property": ["The learned potential PET-OMat, first guess at the structure, which DFT may not use (6 atoms): 6 s on 4 vCPUs (AMD EPYC).", "The learned potential PET-OMat, screening and relaxations of candidate slabs, 3 runs (at most 96 atoms): from 26 s (1 face) to 2.0 min (12 faces) on 16 vCPUs (AMD EPYC), summing to 3.1 min.", "r²SCAN relaxation in a fixed cell, 3 runs (spin-polarised, cell with vacuum): from 15 s (12 atoms, 81 k-points, 4 steps) to 34 s (18 atoms, 45 k-points, 5 steps) on 16 vCPUs (AMD EPYC), summing to 80 s.", "r²SCAN single point, 6 runs (spin-polarised): from 18 s (6 atoms, 1,764 k-points) to 67 s (18 atoms, 98 k-points, cell with vacuum) on 16 vCPUs (AMD EPYC), summing to 4.2 min.", "Together these used 2.3 vCPU-hours.", "These runs were for 3 cuts of its faces together."]}}